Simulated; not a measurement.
{"formula": "CsTlGa2Cl8", "space_group": "R-3", "property": "spin–orbit splittings at the band edges", "method": {"name": "r²SCAN with spin–orbit coupling", "program": "dft", "known_error": "In our tests on 11 semiconductors with no atom heavier than tellurium, r²SCAN's split-off energies were typically 5% under the measured ones (in Carrier and Wei, arXiv:cond-mat/0403409), while its gaps are usually too narrow, and its spin splittings have had only one test against measurement (Sakano et al., arXiv:1205.3005)."}, "notes": ["The bands, and so the gap, were made self-consistent with spin–orbit coupling, with no atom moved.", "The crystal has an inversion, which with time reversal keeps every level twofold, so no band's spins are split.", "Coordinates of k are in the reciprocal axes of the conventional cell.", "The remaining notes are on the crystal's structure and ground state.", "Without spin–orbit coupling, the gap in r²SCAN+rVV10 of a halide of Tl or Pb is typically about 10% too narrow.", "With spin–orbit coupling a gap in r²SCAN+rVV10 is usually too narrow, so it needn't be nearer the real one than the gap without."], "structure": {"cell": {"a": 6.714, "c": 27.928}, "sites": [["Cs", "3a", 0, 0, 0], ["Tl", "3b", 0, 0, 0.5], ["Ga", "6c", 0, 0, 0.2564], ["Cl", "6c", 0, 0, 0.3345], ["Cl", "18f", -0.0005, 0.399, 0.4367]], "relaxed_in": "r²SCAN+rVV10", "starting_structure": "a calculated one from the Alexandria database"}, "values": {"r²SCAN_gap_without_the_coupling_eV": 4.72, "r²SCAN_gap_with_the_coupling_eV": 4.56, "valence_top_at": "near k = (0.17, 0.08, 0.33)", "conduction_bottom_at": "zone-boundary point k = (0, 0, 1.5)", "valence_spin_splitting_meV": 0, "valence_spin_splitting_coefficient_α_eV_Å": 0, "conduction_spin_splitting_meV": 0, "conduction_spin_splitting_coefficient_α_eV_Å": 0}, "ground_state": {"method": "r²SCAN+rVV10", "program": "dft", "energy_above_hull_meV_per_atom": 7, "magnetic_order": "none"}, "notes_on_the_results": {"notes": ["Without the coupling, neither edge is a threefold level that lies clear of the other bands, so no split-off energy is given."]}, "run_times": {"this_property": ["r²SCAN single point, 2 runs (12 atoms): 8 s (32 k-points) and 21 s (108 k-points) on 4 vCPUs (Intel Xeon).", "r²SCAN single point with band energies (12 atoms, 32 k-points, bands at 52 k-points): 7 s on 16 vCPUs (AMD EPYC).", "r²SCAN single point with band energies, 2 runs (12 atoms, 32 k-points): 13 s (bands at 18 k-points) and 17 s (bands at 15 k-points) on 4 vCPUs (Intel Xeon).", "r²SCAN+SOC single point with band energies (12 atoms, 32 k-points, with a search for the band edges over many further k-points): 18 s on 16 vCPUs (Intel Xeon).", "Together these used 11 vCPU-minutes."]}}